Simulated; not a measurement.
{"kind": "a ferroelectric domain wall's energy and its barrier to moving", "material": "ZnS", "phase": "wurtzite (P6₃mc), whose non-polar parent has flat hexagonal layers. That phase is assumed, and needn't be the stable one, nor switch in practice", "condition": "a bulk crystal strained across its polar axis, by −2% in both directions, with c relaxed, as in a film", "wall": "180° wall on (21-30), an IDB* with a kink every 2½ cells, whose step moves those kinks", "method": "Plane-wave PAW DFT at 0 K, with no applied field and no zero-point energy, in our DFT code, whose builds are named with the runs below. The main method is r²SCAN+rVV10, on whose forces the structures were relaxed. The periodic cell has 108 sites and two walls, and is 33 Å long. Its first two vectors are the single domain's, and its third was free, under that domain's own stress, so that the energies are enthalpies. The two domains were joined at a plane and relaxed, from 3 starts. The learned potential PET-MAD then relaxed 15 shaken or shifted copies of one wall, and DFT tried 1 of the other forms that it found. The step is a climbing elastic band of 7 images, on which one wall moves by 1.22 Å to its next like place, everywhere at once. PET-MAD relaxed 4 starting paths, and DFT 2 of them, with steps that the potential proposed. All that was done again in r²SCAN and PBEsol, each from its own relaxed crystal. The values in LDA and HSE06 are single points on the main method's structures, stretched to each one's own lattice, which tend to agree better than separate relaxations would. Our DFT code's energies are on a 3×2×1 k-mesh through Γ, where the relaxations had it shifted, at a cutoff of 360 eV (300 in HSE06). Its search for lower electronic states was on for each of those points, which were closed shells, without spin. A real wall moves far more easily, by small nuclei and with the help of heat.", "numerical_checks": "In a few early wurtzites and PbTiO₃, VASP's wall energies and barriers on the same structures lay within 3% of these. In 19 walls a search three times as wide changed no energy by over 0.1%, and lowered no barrier by over 3.4 mJ/m² (7%). In short cells of 17 wurtzites and PbTiO₃ the RPA's wall energies lay 3 to 14% over r²SCAN's, and its barriers within 9%. In AgI, CuI and CuBr its energies were 25 to 290% higher, and its barriers up to 41%. In nine fluorites its energies lay within 3%, but for the Pbca wall's, which were about 10 mJ/m² (35 to 71%) lower, and its barriers were up to 54% higher. In longer cells GaN's values moved by under 1%, and the energy and barrier of PbTiO₃'s 90° wall by 1.5 and 11%.", "series": ["The 180° wall on (21-30), an IDB* with a kink every 2½ cells, whose step moves those kinks, in bulk ZnS that is strained across its polar axis, changing the biaxial strain"], "lab_check": "No measured barrier or binding energy was found, nor any directly measured wall energy, so those are unchecked. The main method met five of six marks on walls' structure and gap, which were set beforehand. At GaN's (10-10) wall one domain's Ga layers lie 7.5 pm along c from the other's N layers, against a measured 8 ± 1 (7% less), and the wall expands by 4.7 pm, against 0 ± 4, which is the miss (1.7% of the planes' spacing; Labat et al., doi:10.1021/acsnano.5b03857). That plane is lower than (11-20), as is seen. The gap there is unchanged within 0.4%, where luminescence suggests a fall of 0.55% (arXiv:1607.04036). That met its mark only barely, so small changes of a gap shouldn't be trusted. In GaN with 31% Sc, the steps between facing columns are 2% larger for the metals, and 15% smaller for N, than those imaged in a film that its authors modelled at that share (arXiv:2312.08645).", "wall_energy_mJ_per_m2": {"r²SCAN+rVV10": 229.6, "r²SCAN": 208.0, "PBEsol": 208.7, "LDA": 238.5, "HSE06": 185.4}, "barrier_to_one_step_mJ_per_m2": {"r²SCAN+rVV10": 102.4, "r²SCAN": 100.1, "PBEsol": 105.9, "LDA": 115.1, "HSE06": 97.3}, "agreement": "The methods agree on the sign of the wall's energy, and span 22% of the largest value. The methods agree on the sign of the barrier, and span 15% of the largest value.", "frame": "The wall lies in the xy plane, with the domain A above it and B below, and a step moves it upwards, so that B grows. From the non-polar parent, A's cations are shifted against its anions towards +x, and B's towards −x, and at a 90° wall both towards +z as well. A row is a line of atoms along x.", "in_r²SCAN+rVV10": {"single_domain": {"lattice_Å": {"a": 3.715, "c": 6.304}, "tensile_stress_GPa": {"a": -3.4, "c": 0.0}, "change_of_polarisation_as_the_wall_passes_by_Berry_phases_µC_per_cm2": 136.1}, "expansion_across_the_wall_pm": 9, "offset_of_A's_cation_lattice_from_B's_along_x_and_y_pm": [113, -1], "rows_across_the_wall": {"columns": "element, height above the wall (Å), shift along x (Å) from the middle of its three anions in the basal plane and the two along c", "rows": ["Zn -7.7 -0.835", "Zn -6.9 -0.835", "Zn -6.5 -0.835", "Zn -5.7 -0.833", "Zn -5.3 -0.840", "Zn -4.5 -0.837", "Zn -4.1 -0.841", "Zn -3.2 -0.835", "Zn -2.8 -0.839", "Zn -2.0 -0.830", "Zn -1.6 -0.719", "Zn -0.8 -0.708", "Zn -0.4 -0.716", "Zn 0.4 0.716", "Zn 0.8 0.708", "Zn 1.6 0.719", "Zn 2.0 0.830", "Zn 2.8 0.839", "Zn 3.2 0.835", "Zn 4.1 0.841", "Zn 4.5 0.837", "Zn 5.3 0.840", "Zn 5.7 0.833", "Zn 6.5 0.835", "Zn 6.9 0.834", "Zn 7.7 0.835", "Zn 8.1 0.835"]}, "bonds_and_charges": {"about": "An ion's neighbours are the counter-ions within 1.27 times the mean of its three shortest bonds.", "in_a_domain": {"Zn": {"ions_by_number_of_neighbours": {"4": 2}, "shortest_mean_longest_bond_Å": [2.302, 2.306, 2.317], "least_and_most_Bader_charge": [0.97, 0.97]}, "S": {"least_and_most_Bader_charge": [-0.97, -0.97]}}, "within_2.9_Å_of_the_wall": {"Zn": {"ions_by_number_of_neighbours": {"4": 10}, "shortest_mean_longest_bond_Å": [2.266, 2.301, 2.344], "least_and_most_Bader_charge": [0.97, 0.97]}, "S": {"least_and_most_Bader_charge": [-0.98, -0.96]}}, "the_same_at_the_top_of_the_step": {"Zn": {"ions_by_number_of_neighbours": {"3": 1, "4": 9}, "shortest_mean_longest_bond_Å": [2.241, 2.296, 2.395], "least_and_most_Bader_charge": [0.97, 0.98]}, "S": {"least_and_most_Bader_charge": [-1.02, -0.96]}}}, "step": {"wall's_area_in_the_cell_Å2": 62.0, "images'_energies_meV": [0, 113, 317, 396, 295, 396, 317, 109, 0], "share_of_the_step's_dipole_by_formal_charges": [0.0, 0.08, 0.2, 0.31, 0.5, 0.69, 0.8, 0.92, 1.0], "furthest_move": "Zn, by 1.11 Å", "order": "The cell's 2 moving rows go one after another.", "field_that_would_tilt_every_image_below_the_start_to_first_order_MV_per_cm": 25.0}}, "in_r²SCAN": {"lattice_Å": {"a": 3.731, "c": 6.322}, "tensile_stress_GPa": {"a": -3.4, "c": 0.0}, "change_of_polarisation_as_the_wall_passes_by_Berry_phases_µC_per_cm2": 134.4}, "in_PBEsol": {"lattice_Å": {"a": 3.706, "c": 6.287}, "tensile_stress_GPa": {"a": -3.3, "c": 0.0}, "change_of_polarisation_as_the_wall_passes_by_Berry_phases_µC_per_cm2": 136.3}, "band_edges": {"about": "On the k-mesh, with the potentials lined up in the middles of the domains.", "r²SCAN+rVV10": {"gap_of_a_single_domain_eV": 2.773, "gap_of_the_cell_with_walls_eV": 2.82, "shifts_of_its_valence_and_conduction_edges_eV": [0.0, 0.05]}, "HSE06": {"gap_of_a_single_domain_eV": 3.359, "gap_of_the_cell_with_walls_eV": 3.41, "shifts_of_its_valence_and_conduction_edges_eV": [0.0, 0.05]}}, "structure_in_r²SCAN+rVV10": {"about": "The atoms within 5.5 Å of the plane where the domains were joined, in Å.", "cell": [[6.304, 0.0, 0.0], [0.0, 9.83, 0.0], [0.0, 3.496, 33.018]], "atoms": ["Zn 2.577 2.106 -5.328", "S 0.262 2.113 -5.309", "Zn -0.573 6.334 -4.505", "S 3.415 6.317 -4.506", "Zn 2.576 8.420 -4.101", "S 0.261 8.435 -4.080", "Zn -0.569 2.830 -3.282", "S 3.425 2.816 -3.307", "Zn 2.580 4.906 -2.884", "S 0.272 4.927 -2.887", "Zn -0.567 9.146 -2.041", "S 3.429 9.116 -2.075", "Zn 2.588 1.378 -1.752", "S 0.246 1.415 -1.683", "Zn -0.555 5.678 -0.897", "S 3.406 5.616 -0.872", "Zn 2.592 7.697 -0.493", "S 0.253 7.745 -0.435", "Zn 0.547 2.132 0.498", "S 2.886 2.085 0.440", "Zn 3.694 4.152 0.898", "S -0.267 4.214 0.873", "Zn 0.551 8.452 1.756", "S 2.892 8.414 1.688", "Zn 3.706 0.683 2.046", "S -0.291 0.713 2.079", "Zn 0.559 4.924 2.885", "S 2.867 4.904 2.888", "Zn 3.708 6.999 3.288", "S -0.287 7.013 3.311", "Zn 0.563 1.409 4.106", "S 2.878 1.394 4.085", "Zn 3.712 3.496 4.506", "S -0.276 3.513 4.506", "Zn 0.562 7.723 5.332", "S 2.876 7.716 5.315"]}, "run_times": ["r²SCAN+rVV10 relaxation of the unit cell in our DFT code, with starts or steps proposed by the learned potential PET-MAD, and its Berry phases, 2 runs (4 atoms): 22 to 34 s each on 8 vCPUs (AMD EPYC).", "r²SCAN+rVV10 relaxations and elastic bands of a clean wall in our DFT code, with starts or steps proposed by the learned potential PET-MAD (108 atoms): 752 s on 16 vCPUs (AMD EPYC).", "r²SCAN+rVV10 single points in our DFT code, with a search for lower electronic states (108 atoms): 50 s on 16 vCPUs (AMD EPYC).", "LDA relaxation of the unit cell in our DFT code, with starts or steps proposed by the learned potential PET-MAD, and its Berry phases, 2 runs (4 atoms): 22 to 37 s each on 8 vCPUs (AMD EPYC).", "LDA single points in our DFT code, with a search for lower electronic states (108 atoms): 37 s on 16 vCPUs (AMD EPYC).", "HSE06 relaxation of the unit cell in our DFT code, with starts or steps proposed by the learned potential PET-MAD, 2 runs (4 atoms): 25 to 37 s each on 8 vCPUs (AMD EPYC).", "HSE06 single points in our DFT code, with a search for lower electronic states (108 atoms): 29 s on one H200.", "r²SCAN relaxation of the unit cell in our DFT code, with starts or steps proposed by the learned potential PET-MAD, and its Berry phases, 2 runs (4 atoms): 24 s each on 8 vCPUs (AMD EPYC).", "r²SCAN relaxations and elastic bands of a clean wall in our DFT code, with starts or steps proposed by the learned potential PET-MAD (108 atoms): 550 s on 16 vCPUs (AMD EPYC).", "r²SCAN single points in our DFT code, with a search for lower electronic states (108 atoms): 47 s on 16 vCPUs (AMD EPYC).", "PBEsol relaxation of the unit cell in our DFT code, with starts or steps proposed by the learned potential PET-MAD, and its Berry phases, 2 runs (4 atoms): 18 to 19 s each on 8 vCPUs (AMD EPYC).", "PBEsol relaxations and elastic bands of a clean wall in our DFT code, with starts or steps proposed by the learned potential PET-MAD (108 atoms): 640 s on 16 vCPUs (AMD EPYC).", "PBEsol single points in our DFT code, with a search for lower electronic states (108 atoms): 36 s on 16 vCPUs (AMD EPYC)."]}